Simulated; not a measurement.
{"formula": "NdNiC2", "space_group": "Amm2", "property": "electric field gradients and quadrupole couplings", "method": {"name": "r²SCAN", "program": "our DFT code", "known_error": "In our tests on 74 crystals, 83 quadrupole couplings of various elements lay typically 10% from the measured ones, and within 25% four times in five, though small ones can be far off."}, "notes": ["The gradients are for atoms at rest. Vzz is the tensor's principal value of largest size. A coupling is the size of eQVzz/h, for the isotope's tabulated quadrupole moment Q (Stone, IAEA, INDC(NDS)-0833, 2021).", "The gradient at Ni is less sure than the known error says. In our repeats of gradients over 0.3 × 10²¹ V/m² that passed our other checks, our DFT code's and VASP's sizes differed by over a quarter at 17 of 48 sites of Ni and 12 of 44 of Ir, against 4% of all others.", "In our tests on five metals of lanthanides with 4f in the core, each relaxed in both codes, our DFT code's and VASP's gradients at atoms other than the lanthanide and Pt differed by up to a quarter, and small ones and their asymmetries by more.", "Any hyperfine field from the 4f moments of Nd is left out.", "The remaining notes are on the crystal's structure and ground state.", "Nd is calculated as trivalent, with its 4f electrons held in the core, so their moment and levels are left out. Its PAW file is pslibrary's, regenerated with an added f projector that was set by agreement with VASP."], "caution": "Some of these results are doubtful; see the notes after them.", "values": {"sites": {"Nd": {"Vzz_1e21_V_per_m2": null}, "Ni": {"Vzz_1e21_V_per_m2": 2.03, "asymmetry": 0.27, "Vzz_axis": "along a", "isotope": "61Ni", "quadrupole_coupling_size_MHz": 7.97, "highest_NQR_line_MHz": 4.03}, "C": {"Vzz_1e21_V_per_m2": -3.3, "asymmetry": 0.3}}}, "structure": {"cell": {"a": 3.856, "b": 4.51, "c": 6.084}, "sites": [["Nd", "2a", 0, 0, 0], ["Ni", "2b", 0.5, 0, 0.3886], ["C", "4e", 0.5, 0.1506, 0.6981]], "relaxed_in": "r²SCAN", "starting_structure": "a calculated one from the Materials Project"}, "ground_state": {"method": "r²SCAN", "program": "our DFT code", "energy_above_hull_meV_per_atom": 0, "magnetic_order_without_4f_moments": "none"}, "notes_on_the_results": {"notes": ["In 10²¹ V/m², Vzz comes out as +5.14 (asymmetry 0.41) at Nd. That isn't given as a value, since the 4f electrons are frozen as a round shell, which leaves out their own gradient.", "By Löwdin's projections, Ni's d orbitals hold 8.71 electrons, and dxy + dx²−y² − (dxz + dyz)/2 − dz² is −0.29, with z along the axis of Vzz. These counts move charge from anions to cations, so they compare only between sites with like neighbours, and to about 0.03 electron. A positive imbalance makes Vzz more positive, but uneven p orbitals, which aren't counted, often outweigh it.", "At C, a coarser mesh of k-points may change the gradient by up to a quarter, or by 0.04 × 10²¹ V/m² where it is small."]}, "run_times": {"this_property": ["Our DFT code, r²SCAN single point with electric field gradients, 2 runs (4 atoms): 11 s (7,128 k-points) and 35 s (18,750 k-points) on 16 vCPUs (AMD EPYC).", "Our DFT code, r²SCAN single point (4 atoms, 4,032 k-points): 38 s on 4 vCPUs (AMD EPYC).", "Together these used 15 vCPU-minutes."]}}